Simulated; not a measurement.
{"formula": "AgAlS2", "space_group": "P3m1", "property": "Seebeck coefficient against doping and temperature", "of": {"carriers": "electrons"}, "method": {"name": "Boltzmann equation at a constant relaxation time, on HSE06's bands with spin–orbit coupling, as our own script fitted them to its levels and r²SCAN's", "program": "The DFT code and BoltzTraP2 26.3.1"}, "notes": ["BoltzTraP2 interpolated the bands from 475 k-points that symmetry leaves distinct, and misses further points near the edges by about 1 meV.", "Each mass is that of one parabolic band with as many electrons and the same conductivity or Seebeck coefficient.", "The values without an axis are for grains of all orientations side by side.", "While one sign of carrier conducts, the coefficient depends on how the relaxation time changes with energy, and not on its length. The second set of values has scattering in proportion to the density of states, which in doped crystals missed measurements by more, nearly always falling short, and sometimes had the wrong sign.", "The highest power factor is sought among the dopings of 10¹⁷ to 10²¹ per cm³ that give the coefficient the carriers' own sign, and leave the Fermi level within 0.5 eV of the gap.", "Doping only moves the Fermi level in the static crystal's bands, which is crude at 10²¹ per cm³. Phonon drag and polarons are left out, and whether the crystal can be so doped or so heated isn't calculated.", "The remaining notes are on the crystal's structure and ground state.", "The measured crystal that matches it was made under high pressure, and may be only metastable at normal pressure.", "A real form can lie above another if it is made at high pressure or temperature. DFT can also misrank two forms, as r²SCAN puts rutile above anatase, and hcp Co above bcc.", "r²SCAN puts Cu's and Ag's filled d levels too high, so such a compound's gap is typically 0.6 to 1.1 eV too narrow, and can close."], "caution": "Some of these results are doubtful; see the notes after them.", "structure": {"cell": {"a": 3.517, "c": 6.852}, "sites": [["Ag", "1a", 0, 0, 0], ["Al", "1b", "1/3", "2/3", 0.4652], ["S", "1a", 0, 0, 0.6462], ["S", "1c", "2/3", "1/3", 0.2614]], "relaxed_in": "r²SCAN", "starting_structure": "a measured one from the Crystallography Open Database"}, "values": {"net_doping_per_cm3": [1e+18, 1e+19, 1e+20, 1e+21], "seebeck_coefficient_microvolt_per_K": {"300 K": [-449, -285, -160, -45], "600 K": [-621, -426, -242, -84], "900 K": [-682, -485, -291, -114]}, "seebeck_coefficient_with_scattering_by_density_of_states_microvolt_per_K": {"300 K": [-278, -101, -29, -32], "600 K": [-445, -253, -110, -61], "900 K": [-548, -353, -182, -84]}, "seebeck_coefficient_by_axis_microvolt_per_K": {"a": {"300 K": [-482, -313, -172, -47], "600 K": [-637, -441, -253, -87], "900 K": [-692, -494, -299, -117]}, "c": {"300 K": [-396, -230, -124, -32], "600 K": [-571, -377, -204, -66], "900 K": [-644, -446, -257, -98]}}, "conductivity_over_relaxation_time_1e18_per_ohm_m_s": {"300 K": [0.096, 0.89, 7.5, 62], "600 K": [0.073, 0.73, 6.9, 60], "900 K": [0.066, 0.66, 6.5, 58]}, "conductivity_over_relaxation_time_by_axis_1e18_per_ohm_m_s": {"a": {"300 K": [0.089, 0.88, 8.5, 78], "600 K": [0.083, 0.83, 8.2, 77], "900 K": [0.08, 0.8, 7.9, 74]}, "c": {"300 K": [0.11, 0.93, 5.6, 28], "600 K": [0.053, 0.52, 4.4, 27], "900 K": [0.039, 0.39, 3.6, 26]}}, "fermi_level_above_the_conduction_band_bottom_eV": {"300 K": [-0.04, 0.02, 0.1, 0.28], "600 K": [-0.19, -0.07, 0.06, 0.27], "900 K": [-0.37, -0.19, 0.0, 0.26]}, "conductivity_mass_in_electron_masses": {"300 K": [0.29, 0.31, 0.38, 0.46], "600 K": [0.38, 0.39, 0.41, 0.47], "900 K": [0.43, 0.43, 0.44, 0.48]}, "seebeck_mass_in_electron_masses": {"300 K": [0.71, 0.9, 1.4, 1.5], "600 K": [1.3, 1.4, 1.5, 1.5], "900 K": [1.4, 1.4, 1.5, 1.4]}, "highest_power_factor_over_relaxation_time_1e10_W_per_m_K2_s": {"300 K": 21, "600 K": 52, "900 K": 83}, "doping_at_that_power_factor_per_cm3": {"300 K": 2e+20, "600 K": 4e+20, "900 K": 5e+20}, "seebeck_coefficient_at_that_power_factor_microvolt_per_K": {"300 K": -120, "600 K": -148, "900 K": -158}, "gap_of_these_bands_eV": 2.84}, "ground_state": {"method": "r²SCAN", "program": "dft", "energy_above_hull_meV_per_atom": 74, "magnetic_order": "none"}, "notes_on_the_results": {"notes": ["The bands are r²SCAN's, corrected by a fit to HSE06's own levels at 61 k-points. Near the edges the fit misses a point that is left out of it by about 2 meV, on average.", "The bands have a gap of 2.84 eV, against a gap of 2.31 eV in r²SCAN with spin–orbit coupling.", "Within 0.3 eV of their bottom, the conduction bands have minima at Γ (one valley) and at a point near k = (0, 0.49, 0.23) (6 valleys, 0.07 eV higher). Here k is in the reciprocal axes of the conventional cell. Valleys with a barrier of under 15 meV between them count as one.", "The remaining notes are on the crystal's structure and ground state.", "The crystal lies 74 meV per atom above another structure of this formula, a measured one (COD 1509153) in space group I-42d."], "on_the_method": {"known_error": "In our only tests with gaps over 1 eV in r²SCAN, on three oxides and TiCoSb, whose gaps reach 2.2 eV, it fell short of all 14 measured coefficients, typically by a third."}}, "run_times": {"this_property": ["r²SCAN+SOC single point with band energies, 5 runs (4 atoms, 196 k-points): from 9 s (bands at 4 k-points) to 19 s (bands at 69 k-points) on 4 vCPUs (AMD EPYC), summing to 65 s.", "r²SCAN+SOC single point with band energies, 2 runs (4 atoms, 196 k-points): 12 s (bands at 214 k-points) and 14 s (bands at 244 k-points) on 16 vCPUs (AMD EPYC).", "Gaussian-process model of a hybrid's correction to the bands, 3 runs: 3 to 4 s each on 4 vCPUs (AMD EPYC), summing to 11 s.", "HSE06+SOC single point with band energies, 2 runs (4 atoms, 81 k-points, light settings): 39 s (bands at 20 k-points) and 49 s (bands at 28 k-points) on 16 vCPUs (AMD EPYC).", "BoltzTraP2, band interpolation and Boltzmann transport (4 atoms, 12 bands, 475 irreducible k-points): 40 s on 4 vCPUs (AMD EPYC).", "BoltzTraP2, band interpolation and search for valleys (4 atoms, 12 bands, 475 irreducible k-points): 33 s on 4 vCPUs (AMD EPYC).", "Together these used 40 vCPU-minutes."]}}